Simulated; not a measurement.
{"film": "amorphous In–Zn oxide (In:Zn = 1:5)", "defect": "two H in an oxygen vacancy", "method": "Plane-wave PAW DFT in VASP 6.6.1, with the potentials In_d, Ga_d_GW, Zn, O and H, at 450 eV, in a periodic amorphous cell of about 72 metal atoms, made self-consistent at the one k-point (¼, ¼, ¼). Each run begins with a rough one in PBEsol, which in a charged cell gives a BRMIX warning, as it starts from neutral atoms. Every run is a single point at a structure that r²SCAN relaxed in our DFT code, in a cell that a learned potential had quenched. A defect's structure is a minimum from a search about one site. It needn't be the lowest there, nor its charge the stable one. The cell has one defect for about 100 O, and a uniform background cancels any charge. Its O are matched to the perfect film's by the least movement, which also names any vacant site, and a distance from the defect is from the nearest of that site and its H. r²SCAN and LAK are meta-GGAs, and HSE06 is a screened hybrid. A quadrupole coupling, as NMR sees it, is C_Q = eQV_zz/h, where V_zz is the largest principal value in size of the electric field gradient at the nucleus, with the atoms at rest and no spin. η is that tensor's asymmetry, from 0 to 1, and near 1 the sign of C_Q means little. Q is 2.85783 for ²H, −25.58 for ¹⁷O, 772 for ¹¹⁵In, 107 for ⁷¹Ga and 122 for ⁶⁷Zn, in mb (Pyykkö, Mol. Phys. 116, 1328, 2018), the last good to 8%. The cores are frozen, so their polarisation is left out. The atoms described are any H, any hydroxyl's O, the nearest metal to any H on metal and, where electrons are trapped, the nearby metal or pair of metals whose spheres gain most s electrons in r²SCAN. Beside an H, those must also match the metals that hold the electrons in our DFT code. If that leaves no O or no metal, the most changed one is added, which is that within 4 Å whose 1s level the defect moves most, up or down. In, Ga and Zn count as bonded to O within 2.65, 2.35 and 2.5 Å, and to H within 2.45, 2.2 and 2.25, and H to O within 1.3.", "film's_making": "The film is modelled by 6 cubic, periodic and stoichiometric cells of 150 atoms, with no surface and no hydrogen of their own. A learned potential cooled each from a melt, at 30 K/ps from 1,900 to 700 K, at no pressure. Most compositions were cooled more slowly, but those like this one then tend to crystallise. 2 more of this film's cells were dropped for beginning to crystallise. r²SCAN relaxed the cells to zero pressure, though a cube keeps a shear stress of about 1 GPa, and aged them: it put a vacancy (neutral, and +2) or a proton at each O, or a hydride beside each metal atom, relaxed, undid that and relaxed again, and kept any form that was over 0.04 eV lower with no O–O or metal–metal bond. A wider search can still find lower ones. A sputtered or ALD film isn't made so, and its structure may differ.", "known_errors": "Against PySCF's r²SCAN with all electrons in 11 small molecules, the gradients at In, Ga and Zn were on average 10 to 12% too small with the usual potentials, and 2 to 4% with semicore ones, which free the next s and p shells. With either they were about 4% too small at O, and 3% too large at H. In four cells of amorphous InGaZnO₄, semicore potentials raised In's by 10%, Ga's by 9% and Zn's by 4%. No value here is corrected for that. In five defects' cells with the usual potentials, a cutoff of 600 eV or four k-points moved an element's in r²SCAN by under 1% on average. No larger cell was tried, and no second code has repeated a film.", "lab_check": "Against seven measured couplings of Zn, Ga and O in crystalline oxides and hydroxides, r²SCAN's median miss was 20%, which misses our bar of 15%, LAK's 20% and HSE06's 18%. r²SCAN's were 20 to 26% too small at three Ga, 43% at the one Zn, and up to 17% too large at three O. With semicore potentials, which we tried afterwards, its median miss was 18%. We found none at In or H, or in a film.", "series": "Quadrupole couplings: pairs of H in oxygen vacancies in amorphous In–Zn oxide (In:Zn = 1:5)", "cell": {"name": "cell 1, site 141", "atoms_with_no_defect": "In12 Zn60 O78", "side_Å": 12.31, "film's_density_g/cm³": 5.92}, "charge": "0", "hydrogen_is": "two H on metals", "metals_about_the_vacant_site_in_the_perfect_film": "In3", "atoms_within_4_Å_of_the_defect_or_described_below,_by_their_numbers_in_this_cell,_xyz_in_Å": "the vacant site: 0.44 -0.05 -0.26; H 149: 0.00 0.00 0.00; H 150: 2.03 -0.31 -1.08; In 2: -1.56 0.16 0.75; In 7: 2.25 0.21 0.63; In 6: 1.38 -0.84 -2.79; Zn 59: 4.46 0.13 -1.51; O 136: 3.50 -0.60 -3.10; O 122: 4.24 -0.98 0.32; O 91: 1.45 1.43 -3.11; O 112: 1.97 2.22 0.11; O 123: 1.74 -1.39 1.79; O 101: 1.21 -2.81 -2.18; O 140: -0.82 0.36 2.84; O 110: -1.64 2.45 0.61; O 132: -0.74 -0.31 -3.03; Zn 21: 1.96 2.69 -1.76; O 115: -3.05 0.48 -0.80; O 137: -2.05 -2.31 -1.01; Zn 63: 0.72 -0.77 3.27; Zn 51: 3.31 1.24 -3.87; Zn 54: 3.25 -2.51 1.33; O 133: -2.73 -1.25 1.81; In 10: 0.27 3.48 0.64; O 74: 4.75 1.98 -0.88; Zn 25: -2.55 2.35 -1.12; In 5: -2.71 -0.84 -2.39; Zn 19: -0.48 1.67 -3.45; Zn 24: -0.59 -3.36 -1.70; O 85: 3.56 1.19 2.05; In 8: 3.01 -3.88 -1.95", "about_this_form": ["The perfect film here is a lower form of the cell, to which the search for this defect led."], "nuclei": [{"nucleus": "²H of atom 149", "is": "an H on metal", "neighbours_(and_how_many_O_each_metal_has)": "In at 1.74 Å (4 O), In at 2.35 Å (4 O); nearest O at 2.85 and 2.97 Å", "C_Q_MHz": {"r²SCAN": 0.064, "LAK": 0.067, "HSE06": 0.064}, "η": {"r²SCAN": 0.12, "LAK": 0.11, "HSE06": 0.12}}, {"nucleus": "²H of atom 150", "is": "an H on metal", "neighbours_(and_how_many_O_each_metal_has)": "In at 1.80 Å (4 O), In at 1.90 Å (5 O); nearest O at 2.52 and 2.71 Å", "C_Q_MHz": {"r²SCAN": 0.085, "LAK": 0.088, "HSE06": 0.088}, "η": {"r²SCAN": 0.05, "LAK": 0.05, "HSE06": 0.06}}, {"nucleus": "¹⁷O of atom 123", "is": "the most changed O within 4 Å", "neighbours_(and_how_many_O_each_metal_has)": "Zn at 1.90 Å (4 O), Zn at 1.93 Å (4 O), In at 2.04 Å (4 O)", "from_the_defect_Å": 2.77, "in_the_perfect_film": "Zn at 1.90 Å (4 O), Zn at 1.90 Å (4 O), In at 2.04 Å (5 O)", "moved_from_there_Å": 0.22, "in_the_perfect_film_in_r²SCAN": {"C_Q_MHz": 4.97, "η": 0.4}, "C_Q_MHz": {"r²SCAN": 4.73, "LAK": 4.29, "HSE06": 5.01}, "η": {"r²SCAN": 0.34, "LAK": 0.38, "HSE06": 0.3}}, {"nucleus": "¹¹⁵In of atom 2", "is": "the nearest metal to an H on metal", "neighbours": "O at 2.11, 2.17, 2.23 and 2.30 Å; H at 1.74 Å; nearest metal Zn at 3.05 Å", "from_the_defect_Å": 1.74, "in_the_perfect_film": "O at 2.09, 2.14, 2.17, 2.21 and 2.26 Å; nearest metal Zn at 3.06 Å", "moved_from_there_Å": 0.19, "in_the_perfect_film_in_r²SCAN": {"C_Q_MHz": 207, "η": 0.47}, "C_Q_MHz": {"r²SCAN": -332, "LAK": -326, "HSE06": -345}, "η": {"r²SCAN": 0.73, "LAK": 0.73, "HSE06": 0.74}}, {"nucleus": "¹¹⁵In of atom 7", "is": "the nearest metal to an H on metal", "neighbours": "O at 2.04, 2.10, 2.17 and 2.33 Å; H at 1.80 and 2.35 Å; nearest metal Zn at 2.98 Å", "from_the_defect_Å": 1.8, "in_the_perfect_film": "O at 2.04, 2.11, 2.13, 2.16 and 2.32 Å; nearest metal Zn at 3.02 Å", "moved_from_there_Å": 0.2, "in_the_perfect_film_in_r²SCAN": {"C_Q_MHz": 488, "η": 0.4}, "C_Q_MHz": {"r²SCAN": 376, "LAK": 373, "HSE06": 392}, "η": {"r²SCAN": 0.36, "LAK": 0.36, "HSE06": 0.39}}], "other_atoms_within_4_Å": {"columns": "the atom (and its neighbours), its distance from the defect in Å, C_Q in MHz in the perfect film in r²SCAN, the same here in r²SCAN, LAK and HSE06, and η here in r²SCAN", "rows": ["In 6 (5 O and 1 H, was 5 O) 1.90 -158 116 113 126 0.58", "Zn 59 (4 O) 2.51 -17.8 15.4 15.7 15.9 0.75", "O 136 (InZn3) 2.52 2.19 -2.20 -2.15 -2.21 0.15", "O 122 (InZn4) 2.71 -2.04 1.57 1.48 1.67 0.59", "O 91 (InZn3) 2.73 2.47 3.43 3.29 3.51 0.41", "O 112 (In2Zn2) 2.76 -1.59 1.54 1.41 1.67 0.89", "O 101 (In2Zn) 2.86 5.54 5.31 4.83 5.61 0.41", "O 140 (InZn3) 2.98 1.71 1.73 -1.68 1.79 0.98", "O 110 (In2Zn2) 3.01 -0.98 1.03 1.06 -0.99 0.87", "O 132 (In2Zn2) 3.02 -3.19 -2.99 -2.79 -3.25 0.45", "Zn 21 (4 O) 3.08 23.1 27.8 28.4 28.3 0.43", "O 115 (In2Zn2) 3.19 2.03 1.74 1.59 1.90 0.77", "O 137 (InZn2) 3.24 3.47 3.71 3.48 3.87 0.46", "Zn 63 (4 O) 3.43 24.6 29.8 30.3 30.3 0.17", "Zn 51 (4 O) 3.43 33.8 33.4 34.1 33.8 0.22", "Zn 54 (4 O) 3.49 -20.8 -16.9 -17.1 -17.5 0.63", "O 133 (InZn3) 3.50 2.70 2.61 2.60 2.70 0.57", "In 10 (5 O) 3.55 -216 233 230 245 0.43", "O 74 (InZn2, was InZn3) 3.56 3.09 4.03 3.82 4.19 0.55", "Zn 25 (4 O) 3.65 25.1 25.1 25.5 25.5 0.56", "In 5 (5 O) 3.71 -197 -198 -196 -209 0.53", "Zn 19 (4 O) 3.73 -17.5 -17.2 -17.6 -18.2 0.42", "Zn 24 (4 O) 3.76 -17.7 -20.1 -20.3 -21.0 0.36", "O 85 (InZn3) 3.80 -2.87 -2.27 -2.11 -2.33 0.83", "In 8 (5 O) 3.81 116 -120 -119 -128 0.56"]}, "run_times": ["r²SCAN ground state, with core levels and field gradients, in VASP, 2 runs (150 to 151 atoms): 369 to 578 s each on 16 vCPUs (AMD EPYC, Intel Xeon).", "LAK ground state, with core levels and field gradients, in VASP (151 atoms): 823 s on 16 vCPUs (AMD EPYC).", "HSE06 ground state, with core levels and field gradients, in VASP (151 atoms): 2,595 s on 16 vCPUs (AMD EPYC)."]}